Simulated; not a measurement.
{"formula": "Ca4PNSe", "space_group": "Cmcm", "property": "Seebeck coefficient against doping and temperature", "of": {"carriers": "holes"}, "method": {"name": "Boltzmann equation at a constant relaxation time, on r²SCAN's bands with spin–orbit coupling", "program": "The DFT code and BoltzTraP2 26.3.1", "known_error": "In our only tests with gaps over 1 eV in r²SCAN, on three oxides and TiCoSb, whose gaps reach 2.2 eV, it fell short of all 14 measured coefficients, typically by a third."}, "notes": ["BoltzTraP2 interpolated the bands from 162 k-points that symmetry leaves distinct, and misses further points near the edges by about 1 meV.", "Each mass is that of one parabolic band with as many holes and the same conductivity or Seebeck coefficient.", "The values without an axis are for grains of all orientations side by side.", "While one sign of carrier conducts, the coefficient depends on how the relaxation time changes with energy, and not on its length. The second set of values has scattering in proportion to the density of states, which in doped crystals missed measurements by more, nearly always falling short, and sometimes had the wrong sign.", "The highest power factor is sought among the dopings of 10¹⁷ to 10²¹ per cm³ that give the coefficient the carriers' own sign, and leave the Fermi level within 0.5 eV of the gap.", "Doping only moves the Fermi level in the static crystal's bands, which is crude at 10²¹ per cm³. Phonon drag and polarons are left out, and whether the crystal can be so doped or so heated isn't calculated.", "The remaining notes are on the crystal's structure and ground state.", "The gap in r²SCAN is typically 20 to 30% too narrow, by our tests."], "caution": "Some of these results are doubtful; see the notes after them.", "structure": {"cell": {"a": 6.533, "b": 14.912, "c": 6.539}, "sites": [["Ca", "4c", 0, 0.0811, 0.25], ["Ca", "4c", 0, 0.4107, 0.25], ["Ca", "8d", 0.25, 0.25, 0], ["P", "4c", 0, 0.8876, 0.25], ["N", "4c", 0, 0.2516, 0.25], ["Se", "4c", 0, 0.6082, 0.25]], "relaxed_in": "r²SCAN", "starting_structure": "a calculated one from the Alexandria database"}, "values": {"net_doping_per_cm3": [1e+18, 1e+19, 1e+20, 1e+21], "seebeck_coefficient_microvolt_per_K": {"300 K": [472, 281, 120, 40], "600 K": [581, 384, 200, 76], "900 K": [640, 448, 258, 107]}, "seebeck_coefficient_with_scattering_by_density_of_states_microvolt_per_K": {"300 K": [378, 197, 70, 10], "600 K": [497, 302, 129, 24], "900 K": [544, 364, 178, 44]}, "seebeck_coefficient_by_axis_microvolt_per_K": {"a": {"300 K": [482, 290, 123, 39], "600 K": [587, 390, 204, 74], "900 K": [642, 451, 259, 104]}, "b": {"300 K": [464, 272, 109, 42], "600 K": [565, 368, 184, 79], "900 K": [626, 434, 245, 110]}, "c": {"300 K": [465, 276, 120, 41], "600 K": [581, 385, 202, 77], "900 K": [642, 451, 260, 109]}}, "conductivity_over_relaxation_time_1e18_per_ohm_m_s": {"300 K": [0.047, 0.47, 4.4, 31], "600 K": [0.042, 0.42, 4.0, 30], "900 K": [0.038, 0.37, 3.6, 29]}, "conductivity_over_relaxation_time_by_axis_1e18_per_ohm_m_s": {"a": {"300 K": [0.055, 0.55, 5.5, 41], "600 K": [0.052, 0.52, 5.1, 39], "900 K": [0.048, 0.47, 4.6, 37]}, "b": {"300 K": [0.025, 0.25, 2.2, 11], "600 K": [0.021, 0.2, 1.9, 12], "900 K": [0.017, 0.17, 1.6, 11]}, "c": {"300 K": [0.062, 0.61, 5.6, 41], "600 K": [0.054, 0.54, 5.1, 40], "900 K": [0.049, 0.48, 4.7, 38]}}, "undoped_seebeck_coefficient_microvolt_per_K": {"600 K": -188, "900 K": -138}, "undoped_seebeck_coefficient_with_scattering_by_density_of_states_microvolt_per_K": {"600 K": -626, "900 K": -474}, "undoped_seebeck_coefficient_by_axis_microvolt_per_K": {"a": {"600 K": -212, "900 K": -148}, "b": {"600 K": -94, "900 K": -98}, "c": {"600 K": -196, "900 K": -141}}, "undoped_conductivity_over_relaxation_time_1e18_per_ohm_m_s": {"600 K": 5.9e-05, "900 K": 0.0046}, "undoped_conductivity_over_relaxation_time_by_axis_1e18_per_ohm_m_s": {"a": {"600 K": 7.6e-05, "900 K": 0.0059}, "b": {"600 K": 2.6e-05, "900 K": 0.0019}, "c": {"600 K": 7.7e-05, "900 K": 0.0059}}, "undoped_carriers_of_each_sign_per_cm3": {"600 K": 560000000000000.0, "900 K": 4.7e+16}, "fermi_level_below_the_valence_band_top_eV": {"300 K": [-0.07, 0.0, 0.09, 0.31], "600 K": [-0.21, -0.08, 0.05, 0.29], "900 K": [-0.37, -0.19, 0.0, 0.27]}, "conductivity_mass_in_electron_masses": {"300 K": [0.59, 0.6, 0.63, 0.91], "600 K": [0.66, 0.67, 0.7, 0.94], "900 K": [0.75, 0.75, 0.78, 0.99]}, "seebeck_mass_in_electron_masses": {"300 K": [0.84, 0.87, 0.97, 1.3], "600 K": [0.98, 0.99, 1.0, 1.3], "900 K": [1.1, 1.1, 1.1, 1.3]}, "highest_power_factor_over_relaxation_time_1e10_W_per_m_K2_s": {"300 K": 6.3, "600 K": 18, "900 K": 34}, "doping_at_that_power_factor_per_cm3": {"300 K": 9e+19, "600 K": 4e+20, "900 K": 6e+20}, "seebeck_coefficient_at_that_power_factor_microvolt_per_K": {"300 K": 124, "600 K": 120, "900 K": 134}, "gap_of_these_bands_eV": 1.14}, "ground_state": {"method": "r²SCAN", "program": "dft", "energy_above_hull_meV_per_atom": 35, "magnetic_order": "none"}, "notes_on_the_results": {"notes": ["The bands have a gap of 1.14 eV, against a gap of 1.15 eV without spin–orbit coupling.", "Within 0.3 eV of their top, the valence bands have maxima at Γ (one valley), at Γ (one valley, 0.03 eV lower) and at Γ (one valley, 0.29 eV lower).", "At 900 K and light doping, the undoped crystal's own electrons and holes shrink the second set's values, which then hang on the gap.", "The undoped values hang on the gap, and the coefficient above all on the assumption that electrons and holes have the same relaxation time. At 600 and 900 K they hold only for a perfect crystal, since a real one's defects can outnumber so few carriers. At 600 K the coefficient can be tens of μV/K off, since the sums count no state over 18 kT from the Fermi level. At 300 K the gap is too wide for the sums to give them."]}, "run_times": {"this_property": ["r²SCAN+SOC single point with band energies, 3 runs (14 atoms, 36 k-points): from 30 s (bands at 36 k-points) to 70 s (bands at 71 k-points) on 16 vCPUs, summing to 2.7 min.", "BoltzTraP2, band interpolation and Boltzmann transport (14 atoms, 10 bands, 162 irreducible k-points): 4 s on 4 vCPUs (AMD EPYC).", "BoltzTraP2, band interpolation and search for valleys (14 atoms, 10 bands, 162 irreducible k-points): 3 s on 4 vCPUs (AMD EPYC).", "Together these used 44 vCPU-minutes."]}}